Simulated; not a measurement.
{"formula": "MnAu4Sn", "space_group": "P4/mmm", "property": "orbital make-up of the electronic states", "method": {"name": "r²SCAN, with Löwdin's projections of the states", "program": "our DFT code", "known_error": "In our tests on 61 crystals, our DFT code and VASP agreed within 0.05 eV on a centre and 1 point on a share nine times in ten, but another choice of orbitals often changes a share by 10 to 60% of itself, and typically moves a centre by 0.1 eV, or by 0.3 for an early metal's d and 0.7 for a metal's p."}, "notes": ["Our DFT code projects the states on free atoms' orbitals, made orthogonal by Löwdin's method, and our own script averages over energy, so counts and shares are approximate.", "A shell's centre is the mean energy of the middle 80% of its filled states, over all its element's atoms, and its marks are the means around their 10% and 90% points. Its count includes its share of the bonds, so a formally empty shell has one too.", "Energies are from the Fermi level, and states are counted down to −12 eV, or −17 for Sn 5s and Sn 5p. A shell may have gaps between its marks, so its centre is a mean and needn't be a level. Weight in a distant band can pull a mark far out, and the centre too.", "Densities of states are of both spins, and are converged to about 5%, except beside narrow peaks and in dips. Those at the Fermi level are averaged over about 0.1 eV, so beside a steep edge they take in its tail.", "These states are calculated without spin–orbit coupling, which would split Au 5d and Sn 5p.", "The remaining notes are on the crystal's structure and ground state.", "r²SCAN can give a metal moments that are too large, or that the real one lacks, and can choose the wrong order."], "caution": "Some of these results are doubtful; see the notes after them.", "structure": {"cell": {"a": 3.591, "c": 8.58}, "sites": [["Mn", "1a", 0, 0, 0], ["Au", "2g", 0, 0, 0.3228], ["Au", "2h", 0.5, 0.5, 0.1583], ["Sn", "1d", 0.5, 0.5, 0.5]], "relaxed_in": "r²SCAN", "starting_structure": "a calculated one from the Alexandria database"}, "values": {"filled_shells": {"Mn 3d": {"electrons_per_atom": 5.4, "centre_eV": -3.5, "lower_mark_eV": -5.5, "upper_mark_eV": -2.1}, "Au 5d": {"electrons_per_atom": 9.7, "centre_eV": -4.73, "lower_mark_eV": -6.3, "upper_mark_eV": -3.0}, "Sn 5s": {"electrons_per_atom": 1.7, "centre_eV": -6.97, "lower_mark_eV": -10.4, "upper_mark_eV": -1.1}, "Sn 5p": {"electrons_per_atom": 2.7, "centre_eV": -4.35, "lower_mark_eV": -7.9, "upper_mark_eV": -0.8}}, "states_at_the_fermi_level_per_eV_per_atom": 0.3, "mean_states_per_eV_per_atom_in_ranges_from_the_fermi_level": {"−1.5 to 0 eV": 0.33, "−0.3 to 0 eV": 0.26, "0 to 0.3 eV": 0.32, "0 to 1.5 eV": 0.35}, "shares_at_the_fermi_level_percent": {"Sn 5p": 20, "Au 5d": 13, "Mn 3d": 12, "Sn 5s": 7, "the rest": 48}, "states_at_the_fermi_level_per_eV_per_atom_of_its_element": {"Mn 3d": 0.22, "Au 5d": 0.059, "Sn 5s": 0.12, "Sn 5p": 0.35}}, "ground_state": {"method": "r²SCAN", "program": "our DFT code", "energy_above_hull_meV_per_atom": 59, "magnetic_order": "antiferromagnetic"}, "notes_on_the_results": {"notes": ["Within 1.5 eV of the Fermi level the density of states, per eV and atom and averaged over about 0.1 eV, is highest (0.71) at the upper end of that range. Within 1.5 eV of the Fermi level it is lowest (0.23) at +0.65 eV.", "The rest of the states lies in shells that aren't named, such as most elements' outer s, or in no orbital, as between the atoms. At the Fermi level it is so large that the named shells are a poor description. Most metals' empty p shells aren't projected on, so their neighbours' counts and shares take in part of that weight."]}, "run_times": {"this_property": ["Our DFT code, r²SCAN single point with density of states (12 atoms, 300 k-points, 1,296-point k-mesh for the density of states, spin-polarised): 32 s on 16 vCPUs (AMD EPYC)."]}}